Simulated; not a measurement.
{"formula": "K2S", "space_group": "Fm-3m", "property": "relaxed structure and ground state", "method": {"name": "LAK", "program": "VASP 6.6.1", "in_general": "The crystal is relaxed with density functional theory in VASP, a plane-wave PAW code, using LAK, a meta-GGA functional, with spin. DFT starts from a learned potential's guess (PET-MAD or PET-OMat) where that lies near the starting structure, and from the starting structure too where the guess goes far. A few collinear magnetic orders are tried wherever a moment survives, and the relaxation keeps the starting symmetry unless such an order lowers it. All this is at 0 K, for perfectly ordered crystals, without zero-point energy, spin–orbit coupling, a Hubbard U or long-range dispersion forces. VASP gives the energies, forces and stresses, and our own optimiser moves the atoms and the cell, with the stress corrected for the finite cutoff."}, "structure": {"cell": {"a": 7.372}, "sites": [["K", "8c", 0.25, 0.25, 0.25], ["S", "4a", 0, 0, 0]], "relaxed_in": "LAK", "starting_structure": "a measured one from the Crystallography Open Database", "before_relaxation": {"space_group": "Fm-3m", "cell": {"a": 7.391}, "sites": [["K", "8c", 0.25, 0.25, 0.25], ["S", "4a", 0, 0, 0]]}}, "values": {"volume_Å3_per_atom": 33.39, "density_g_per_cm3": 1.83, "formation_energy_eV_per_atom": -1.3, "band_gap_eV": 2.74, "least_direct_gap_eV": 2.94, "magnetic_order": "none"}, "measured": ["Measured at an unlisted temperature: a = 7.391 Å (Zintl et al., Zeitschrift für Elektrochemie und angewandte physikalische Chemie 40, 588, 1934; COD 1011375). Cells that old were often given in kX units, and so may be 0.2% too short. The relaxed volume is 0.8% smaller."], "notes_on_the_results": {"notes": ["Relaxed K₂S: space group Fm-3m, 3 atoms in the primitive cell, 33.39 Å³ per atom, 1.83 g/cm³", "Neighbours: K has 4 S at 3.19 Å [KS₄ tetrahedron]. S has 8 K at 3.19 Å [SK₈ cube]. The shortest K–K distance is 3.69 Å.", "Formation energy: −1.300 eV per atom, from bcc K (space group Im-3m) and orthorhombic S₈ (space group Fddd).", "Magnetism: no moments survive from a start with parallel spins.", "Band gap (LAK): 2.74 eV, indirect, from X to Γ. The least direct gap is 2.94 eV, at Γ."]}, "run_times": {"this_calculation": ["VASP, LAK single point, 2 runs (3 atoms): 26 s (4×4×4 k-mesh, spin-polarised, light settings) and 28 s (6×6×6 k-mesh) on 4 vCPUs (AMD EPYC).", "The learned potential PET-OMat, finite-difference Hessian to precondition DFT's relaxation (3 atoms): 14 s on 4 vCPUs (Intel Xeon).", "VASP, LAK relaxation (3 atoms, 4×4×4 k-mesh, 3 steps): 53 s on 4 vCPUs (AMD EPYC).", "VASP, LAK single point with band energies (3 atoms, 5×5×5 k-mesh, bands at 34 k-points): 79 s on 4 vCPUs (AMD EPYC).", "Together these used 13 vCPU-minutes."]}}